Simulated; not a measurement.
{"formula": "SnMoO2", "space_group": "P2/c", "property": "plasma frequency and Fermi velocity", "method": {"name": "r²SCAN+U+rVV10 (U = 2.7 eV on Mo)", "program": "Our DFT code and BoltzTraP2 26.3.1", "known_error": "In our tests on 28 metals, its plasma frequencies missed the measured ones by 13% in the median and were mostly too high, most of all in the magnets Fe and FeSn, at 1.7 and 2.6 times the measured."}, "notes": ["BoltzTraP2 interpolated the bands from 9122 irreducible k-points. The sums over the Fermi surface are at 300 K, without spin–orbit coupling. The plasma frequency is Drude's, unscreened. All electrons are taken to have one mean free path λ, which isn't calculated. Correlations that make electrons heavier are left out.", "These figures depend on the U, and this method can leave a real Mott insulator metallic.", "These are the figures of the magnetic order that is given, and can change much with that order.", "The remaining notes are on the crystal's structure and ground state.", "In r²SCAN+U, our DFT code puts Mo₂O₃, of which our lists have no measured sample, 0.2 eV per Mo below a mixture of Mo and MoO₂, with the metal at its fitted energy. VASP, whose U acts on other orbitals, puts it 0.1 eV above. So the energy of a reaction in which trivalent Mo changes its valence is unsure by a few tenths of an eV per Mo, which can bear on the energy above the hull.", "r²SCAN+U+rVV10 can choose the wrong magnetic order, or give one to a crystal that really has none."], "caution": "Some of these results are doubtful; see the notes after them.", "values": {"plasma_frequency_eV": 5.81, "rms_fermi_velocity_1e5_m_per_s": 13.2, "resistivity_times_mean_free_path_1e-16_ohm_m2": 19.3, "lowest_plasma_frequency_eV": 0.5, "highest_plasma_frequency_eV": 7.21, "resistivity_times_mean_free_path_along_best_axis_1e-16_ohm_m2": 12.7, "resistivity_times_mean_free_path_along_worst_axis_1e-16_ohm_m2": null}, "structure": {"cell": {"a": 6.972, "b": 3.18, "c": 5.63, "beta": 106.07}, "sites": [["Sn", "2e", 0, 0.2299, 0.25], ["Mo", "2f", 0.5, 0.7373, 0.25], ["O", "4g", 0.3407, 0.2366, 0.3658]], "relaxed_in": "r²SCAN+U+rVV10 (U = 2.7 eV on Mo)", "starting_structure": "a calculated one from the Alexandria database"}, "ground_state": {"method": "r²SCAN+U+rVV10", "program": "our DFT code", "energy_above_hull_meV_per_atom": 67, "magnetic_order": "antiferromagnetic"}, "notes_on_the_results": {"notes": ["The plasma frequency is 7.21 eV along b, 7.00 along c and 0.50 normal to the bc plane, with a root mean square of 5.81. On their own k-mesh, these sums have 0.11 states per eV and atom at the Fermi level.", "The resistivity times λ is 12.7 × 10⁻¹⁶ Ω m² along b, 13.1 along c and 2500 normal to the bc plane, with a harmonic mean of 19.3. A product of over 999 isn't given as a value, since it is only rough, and the k-mesh's noise can make it far too low.", "The remaining notes are on the crystal's structure and ground state.", "The crystal's relaxation began in space group P3m1 with 4 atoms in the primitive cell, and didn't keep that symmetry.", "The crystal comes out as a metal with its U, which suits insulators: a U favours moments, and an order of charges or orbitals that would open a gap can be missed.", "A U works against bonds between atoms of Mo or W, and favours moments in their place: in our tests with r²SCAN, it removed the pairs of MoO₂'s measured structure, and took the real La₂Mo₂O₇ from 9 to 67 meV per atom above the hull. Here such atoms have moments and lie near enough to bond, so those moments, the structure and any gap may be false, and the crystal may seem more stable than it is."]}, "run_times": {"this_property": ["Our DFT code, r²SCAN+U+rVV10 single point with band energies, 23 runs (16 atoms, 960 k-points, spin-polarised): from 81 s (bands at 152 k-points) to 2.6 min (bands at 442 k-points) on 16 vCPUs (AMD EPYC), summing to 42 min.", "BoltzTraP2, band interpolation and Boltzmann transport, 3 runs (16 atoms, 8 bands): from 7 s (152 irreducible k-points) to 12 s (1,171 irreducible k-points) on 4 vCPUs (AMD EPYC), summing to 27 s.", "BoltzTraP2, band interpolation and Boltzmann transport, 2 runs (16 atoms, 8 bands): 42 s (3,334 irreducible k-points) and 3.4 min (9,122 irreducible k-points) on 32 vCPUs (AMD EPYC).", "Together these used 13 vCPU-hours."]}}